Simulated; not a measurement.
{"formula": "Ba3PdTe2O9", "space_group": "P-3m1", "property": "altermagnetism and spin splitting", "method": {"name": "r²SCAN", "program": "dft", "known_error": "Its classing of a given order agreed with a second analysis for all 137 antiferromagnets in our tests, so it is as sure as the calculated order and structure."}, "notes": ["These values belong to the calculated collinear order, which may well not be the real one, and another order would have others.", "The values leave out spin–orbit coupling.", "The remaining notes are on the crystal's structure and ground state.", "Without a U, r²SCAN can turn an insulating oxide or halide with moments into a metal.", "r²SCAN can give a metal moments that are too large, or that the real one lacks, and can choose the wrong order."], "values": {"is_altermagnet": false, "largest_spin_moment_within_a_sphere_μB": 0.96}, "structure": {"cell": {"a": 5.93, "c": 7.288}, "sites": [["Ba", "1a", 0, 0, 0], ["Ba", "2d", "1/3", "2/3", 0.3394], ["Pd", "1b", 0, 0, 0.5], ["Te", "2d", "1/3", "2/3", 0.8271], ["O", "3e", 0.5, 0, 0], ["O", "6i", 0.1752, 0.8248, 0.6796]], "relaxed_in": "r²SCAN", "starting_structure": "a calculated one from the Alexandria database"}, "ground_state": {"method": "r²SCAN", "program": "dft", "energy_above_hull_meV_per_atom": 94, "magnetic_order": "antiferromagnetic"}, "notes_on_the_results": {"notes": ["In the calculated order, spins are parallel out to 5.93 Å, and opposed in all of the Pd–Pd pairs at 7.29 Å and in all at 9.40 Å. The real crystal's pattern can be another.", "It isn't an altermagnet, since a translation takes one spin's atoms to the other's, which makes the two spins' bands the same at every k-point. None of the orders that were searched is one."]}}